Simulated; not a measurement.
{"formula": "CaSnSe3", "space_group": "R-3", "property": "orbital make-up of the electronic states", "method": {"name": "r²SCAN+rVV10, with Löwdin's projections of the states", "program": "our DFT code", "known_error": "In our tests on 61 crystals, our DFT code and VASP agreed within 0.05 eV on a centre and 1 point on a share nine times in ten, but another choice of orbitals often changes a share by 10 to 60% of itself, and typically moves a centre by 0.1 eV, or by 0.3 for an early metal's d and 0.7 for a metal's p."}, "notes": ["Our DFT code projects the states on free atoms' orbitals, made orthogonal by Löwdin's method, and our own script averages over energy, so counts and shares are approximate.", "A shell's centre is the mean energy of the middle 80% of its filled states, over all its element's atoms, and its marks are the means around their 10% and 90% points. Its count includes its share of the bonds, so a formally empty shell has one too.", "Energies are from the valence-band top, and states are counted down to −17 eV. A shell may have gaps between its marks, so its centre is a mean and needn't be a level. Weight in a distant band can pull a mark far out, and the centre too.", "The shares of the highest filled and the lowest empty state are means over any states that are degenerate with them. Those within 0.3 eV can differ, since a flatter band nearby can outweigh that state.", "The rest of the states lies in shells that aren't named, such as most elements' outer s, or in no orbital, as between the atoms. Most metals' empty p shells aren't projected on, so their neighbours' counts and shares take in part of that weight.", "The empty d shell of Ca is projected on for the shares, and not for the counts.", "The d shell of Ca is wide enough to take in part of the neighbours' states, so its weight in the filled states can be too high.", "These states are calculated without spin–orbit coupling, which would split Se 4p and Sn 5p.", "The remaining notes are on the crystal's structure and ground state.", "The gap in r²SCAN+rVV10 is typically 20 to 30% too narrow, by our tests."], "values": {"filled_shells": {"Sn 5s": {"electrons_per_atom": 1.2, "centre_eV": -7.38, "lower_mark_eV": -12.9, "upper_mark_eV": -5.3}, "Sn 5p": {"electrons_per_atom": 2.0, "centre_eV": null, "lower_mark_eV": null, "upper_mark_eV": -1.8}, "Se 4p": {"electrons_per_atom": 4.8, "centre_eV": -1.61, "lower_mark_eV": -4.2, "upper_mark_eV": -0.3}}, "shares_within_0.3_eV_of_the_valence_band_top_percent": {"Se 4p": 94, "Ca 3d": 3, "Sn 5p": 1, "the rest": 2}, "shares_within_0.3_eV_of_the_conduction_band_bottom_percent": {"Se 4p": 49, "Sn 5s": 32, "Ca 3d": 9, "Sn 5p": 1, "the rest": 10}, "shares_of_the_highest_filled_state_percent": {"Se 4p": 97, "Ca 3d": 1, "the rest": 1}, "shares_of_the_lowest_empty_state_percent": {"Se 4p": 35, "Sn 5s": 31, "Ca 3d": 2, "the rest": 32}}, "structure": {"cell": {"a": 6.995, "c": 19.361}, "sites": [["Ca", "6c", 0, 0, 0.1437], ["Sn", "6c", 0, 0, 0.3416], ["Se", "18f", 0.0166, 0.3792, 0.9201]], "relaxed_in": "r²SCAN+rVV10", "starting_structure": "a calculated one from the Alexandria database"}, "ground_state": {"method": "r²SCAN+rVV10", "program": "our DFT code", "energy_above_hull_meV_per_atom": 110, "magnetic_order": "none"}, "notes_on_the_results": {"notes": ["Part of Sn 5p lies far down, among the s bands, which pull its lower mark down to −12.2 eV, and can pull its centre too, which comes out at −5.04 eV, so neither is given as a value."]}, "run_times": {"this_property": ["Our DFT code, r²SCAN+rVV10 single point with density of states, 2 runs (10 atoms, 5×5×5 k-mesh, 10×10×10 k-mesh for the density of states): 25 to 30 s each on 16 vCPUs (AMD EPYC).", "Of these, the runs added for the analysis of the shells (methods run: r²SCAN+rVV10) used 8.0 vCPU-minutes.", "Of these, the runs added for the analysis of the band edges (methods run: r²SCAN+rVV10) used 6.7 vCPU-minutes.", "A calculation may also rest on runs that weren't added for it."]}}